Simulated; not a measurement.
{"formula": "Ti3Al2", "space_group": "R-3m", "property": "plasma frequency and Fermi velocity", "method": {"name": "r²SCAN", "program": "The DFT code and BoltzTraP2 26.3.1", "known_error": "In our tests on 28 metals, its plasma frequencies missed the measured ones by 13% in the median and were mostly too high, most of all in the magnets Fe and FeSn, at 1.7 and 2.6 times the measured."}, "notes": ["BoltzTraP2 interpolated the bands from 280 irreducible k-points. The sums over the Fermi surface are at 300 K, without spin–orbit coupling. The plasma frequency is Drude's, unscreened. All electrons are taken to have one mean free path λ, which isn't calculated. Correlations that make electrons heavier are left out.", "These are the figures of the magnetic order that is given, and can change much with that order.", "The remaining notes are on the crystal's structure and ground state.", "r²SCAN can give a metal moments that are too large, or that the real one lacks, and can choose the wrong order."], "caution": "The crystal's structure or ground state is in some doubt; see the notes after the results.", "structure": {"cell": {"a": 4.481, "c": 14.232}, "sites": [["Ti", "3a", 0, 0, 0], ["Ti", "6c", 0, 0, 0.2007], ["Al", "6c", 0, 0, 0.4058]], "relaxed_in": "r²SCAN", "starting_structure": "a calculated one from the Alexandria database"}, "values": {"plasma_frequency_eV": 2.88, "rms_fermi_velocity_1e5_m_per_s": 3.22, "resistivity_times_mean_free_path_1e-16_ohm_m2": 20.5, "lowest_plasma_frequency_eV": 2.79, "highest_plasma_frequency_eV": 3.05, "resistivity_times_mean_free_path_along_best_axis_1e-16_ohm_m2": 18.3, "resistivity_times_mean_free_path_along_worst_axis_1e-16_ohm_m2": 21.7, "spin_polarisation_of_current_percent": -27}, "ground_state": {"method": "r²SCAN", "program": "dft", "energy_above_hull_meV_per_atom": 32, "magnetic_order": "ferromagnetic"}, "notes_on_the_results": {"notes": ["The plasma frequency is 2.79 eV in the ab plane and 3.05 along c, with a root mean square of 2.88.", "The resistivity times λ is 21.7 × 10⁻¹⁶ Ω m² in the ab plane and 18.3 along c, with a harmonic mean of 20.5.", "The mean plasma frequency is 1.74 eV for the majority spin and 2.30 eV for the minority spin, which add in squares. In these sums the two spins have 0.15 and 0.35 states per eV and atom, with root-mean-square velocities of 3.55 and 3.07 × 10⁵ m/s. With one relaxation time, the current's spin polarisation is 27%, in favour of the minority spin.", "The remaining notes are on the crystal's structure and ground state.", "Learned potentials relaxed some other structures of this formula and put them higher, and DFT didn't calculate them, so one may still be lower."]}, "run_times": {"this_property": ["r²SCAN single point with band energies, 3 runs (5 atoms, 1,350 k-points, spin-polarised): from 9 s (bands at 111 k-points) to 11 s (bands at 320 k-points) on 16 vCPUs (AMD EPYC), summing to 29 s.", "BoltzTraP2, band interpolation and Boltzmann transport, 2 runs (5 atoms, 6 bands): 5 s (111 irreducible k-points) and 5 s (280 irreducible k-points) on 4 vCPUs (Intel Xeon).", "Together these used 8.4 vCPU-minutes."]}}